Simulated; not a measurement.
{"formula": "Ba5Si6", "space_group": "Cmmm", "property": "relaxed structure and formation energy", "method": {"name": "r²SCAN", "program": "dft", "known_error": "On alloys and other crystals with few anions or none in our tests, it missed measured formation enthalpies by 0.05 eV per atom and volumes by 1.5% on average. Its competing phases and elements may have used any of our builds. Put on one zero, their energies agreed within 0.13 meV per atom in nine of ten, but about one magnetic run in fifty ended in another state."}, "notes": ["A learned potential took the relaxation's first steps, and DFT finished it. No distortion of lower symmetry was looked for, except any that an order of spins or orbitals brings, so the crystal may be unstable against one.", "The hull is built from a list of measured and predicted phases of these elements, in the same method. Most of those were relaxed by a learned potential and then loosely by DFT, which in a few left the potential's cell as it was.", "The states at the Fermi level are averaged over about 0.1 eV.", "A label such as Ba1 counts that element's sites, in the structure's order.", "The formation energy is relative to bcc Ba and diamond Si.", "Our list of phases has no other structure of this formula, so none was compared."], "values": {"formation_energy_eV_per_atom": -0.506, "energy_above_hull_meV_per_atom": 13, "cohesive_energy_eV_per_atom": 3.98, "band_gap_eV": 0.0, "states_at_fermi_level_per_eV_per_atom": 0.45, "unenhanced_sommerfeld_coefficient_mJ_per_K2_per_mol_of_atoms": 1.07, "density_g_per_cm3": 4.35, "volume_Å3_per_atom": 29.67, "magnetic_order": "none", "dimensions_of_bonding": 3, "is_polar": false, "nearest_neighbours_Å": {"Si–Si": 2.42, "Ba–Si": 3.42}, "neighbours": {"Ba1": "12 Si (8 at 3.49 and 4 at 3.56 Å) and 6 Ba (4 at 4.06 and 2 at 4.12 Å)", "Ba2": "7 Si (6 at 3.42 and 1 at 3.60 Å) and 8 Ba (2 at 4.06, 2 at 4.12 and 4 at 4.19 Å)", "Ba3": "7 Si (4 at 3.42, 2 at 3.48 and 1 at 3.62 Å) and 8 Ba (2 at 3.94, 2 at 4.12 and 4 at 4.19 Å)", "Si1": "2 Si at 2.48 Å (112° apart) and 7 Ba (4 at 3.42, 2 at 3.48 and 1 at 3.60 Å)", "Si2": "2 Si at 2.42 Å (116° apart) and 7 Ba (4 at 3.42, 2 at 3.56 and 1 at 3.62 Å)", "Si3": "3 Si (2 at 2.42 and 1 at 2.43 Å) and 6 Ba (2 at 3.42 and 4 at 3.49 Å)"}, "lowest_mixture_of_other_formulas": [{"formula": "Ba3Si4", "space_group": "P4_2/mnm", "share_of_atoms": 0.636, "formation_energy_eV_per_atom": -0.513, "structure_is_from": "the Materials Project"}, {"formula": "BaSi", "space_group": "Cmcm", "share_of_atoms": 0.364, "formation_energy_eV_per_atom": -0.531, "structure_is_from": "the Materials Project"}], "energy_above_that_mixture_meV_per_atom": 13}, "structure": {"cell": {"a": 4.116, "b": 31.195, "c": 5.084}, "sites": [["Ba", "2a", 0, 0, 0], ["Ba", "4i", 0, 0.3877, 0], ["Ba", "4j", 0, 0.1961, 0.5], ["Si", "4i", 0, 0.2722, 0], ["Si", "4j", 0, 0.08, 0.5], ["Si", "4j", 0, 0.4611, 0.5]], "relaxed_in": "r²SCAN", "before_relaxation": {"source": "a calculated one from the Alexandria database", "space_group": "Cmmm", "cell": {"a": 4.129, "b": 31.429, "c": 5.076}, "sites": [["Ba", "2a", 0, 0, 0], ["Ba", "4i", 0, 0.3876, 0], ["Ba", "4j", 0, 0.1959, 0.5], ["Si", "4i", 0, 0.2723, 0], ["Si", "4j", 0, 0.0799, 0.5], ["Si", "4j", 0, 0.4613, 0.5]]}}, "notes_on_the_results": {"notes": ["The relaxed crystal is itself among the listed phases, one from Alexandria.", "No moments survive from a start with parallel spins."]}, "run_times": {"relaxation_and_ground_state": ["The learned potential PET-MAD, first guess at the structure, which DFT may not use (11 atoms): 19 s on 4 vCPUs (AMD EPYC).", "r²SCAN single point, 3 runs (11 atoms): from 13 s (120 k-points, light settings) to 30 s (48 k-points, spin-polarised) on 4 vCPUs (AMD EPYC), summing to 66 s.", "r²SCAN single point (11 atoms, 400 k-points): 10 s on 16 vCPUs (AMD EPYC).", "r²SCAN relaxation (11 atoms, 120 k-points, 5 steps): 13 s on 16 vCPUs (AMD EPYC).", "r²SCAN single point with band energies (11 atoms, 160 k-points, bands at 152 k-points): 10 s on 16 vCPUs (AMD EPYC).", "Together these used 14 vCPU-minutes."]}}